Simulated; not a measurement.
{"formula": "W2MnFe5B2", "space_group": "P4/mbm", "property": "magnetic ground state among collinear orders", "method": {"name": "r²SCAN", "program": "dft", "known_error": "On metals of V to Ni other than oxides and halides in our tests, it told rightly whether a magnet has a net moment or is an antiferromagnet in 82 of 96, made strong magnets' net moments 14% too large on average, and gave moments to 13 of 22 that have no magnetic order. Its competing phases and elements may have used any of our builds. Put on one zero, their energies agreed within 0.13 meV per atom in nine of ten, but about one magnetic run in fifty ended in another state."}, "notes": ["The moments are spins alone, and a site's is that within a sphere whose radius is about 0.4 of its atom's shortest bond.", "A label such as Fe1 counts that element's sites, in the structure's order.", "The values with spin–orbit coupling rest on a further run, with no atom moved and the spins started along c. All the others leave it out.", "Moments that are too large can reverse the polarisation's sign, as they do in iron.", "r²SCAN puts the magnetic metals Cr, Fe and Co too low in energy beside many of their compounds, so one that has been made can seem unstable, most of all where that element is among its competing phases.", "In our tests r²SCAN made most magnetic metals' net moments too large, a few by over half. A weak moment can be several times too large, and even a large one may not be real."], "caution": "Some of these results are doubtful; see the notes after them.", "structure": {"cell": {"a": 8.426, "c": 2.987}, "sites": [["W", "4g", 0.1779, 0.6779, 0], ["Mn", "2a", 0, 0, 0], ["Fe", "2c", 0, 0.5, 0.5], ["Fe", "8j", 0.0678, 0.217, 0.5], ["B", "4g", 0.3792, 0.8792, 0]], "relaxed_in": "r²SCAN", "starting_structure": "a calculated one from the Alexandria database"}, "values": {"magnetic_order": "ferrimagnetic", "kind_of_order_is_decided_in_this_method": false, "net_moment_μB_per_formula_unit": 0.87, "magnetisation_T": 0.095, "site_moments_μB": {"Mn": [2.81, -2.67], "Fe1": 1.1, "Fe2": [1.4, -1.55]}, "spin_polarisation_at_fermi_level_percent": -8, "with_spin_orbit": {"sizes_of_spin_moments_μB": {"Mn": {"from": 2.66, "to": 2.82}, "Fe": {"from": 1.11, "to": 1.53}}, "net_spin_moment_μB_per_formula_unit": 0.92}, "without_it_on_the_same_k_points": {"sizes_of_spin_moments_μB": {"Mn": {"from": 2.66, "to": 2.82}, "Fe": {"from": 1.12, "to": 1.54}}, "net_spin_moment_μB_per_formula_unit": 0.92}, "list_of_orders": [{"order": "the ground state's order (spins opposed in none of the Fe2–Mn pairs at 2.41 Å, half of the Fe1–Fe2 pairs at 2.47 Å, none of the Fe2–Fe2 pairs at 3.81 Å and none of the Fe1–Fe1 pairs at 5.96 Å)", "energy_meV_per_magnetic_atom": -10.7}, {"order": "spins opposed in none of the Fe2–Mn pairs at 2.41 Å, half of the Fe1–Fe2 pairs at 2.47 Å, none of the Fe2–Fe2 pairs at 3.81 Å and all of the Fe1–Fe1 pairs at 5.96 Å", "energy_meV_per_magnetic_atom": -9.3}, {"order": "spins opposed in 1/4 of the Fe2–Mn pairs at 2.41 Å, 3/4 of the Fe1–Fe2 pairs at 2.47 Å, half of the Fe2–Fe2 pairs at 3.81 Å and none of the Fe1–Fe1 pairs at 5.96 Å", "energy_meV_per_magnetic_atom": -2.1}, {"order": "spins opposed in none of the Fe2–Mn pairs at 2.41 Å, all of the Fe1–Fe2 pairs at 2.47 Å, none of the Fe2–Fe2 pairs at 3.81 Å and none of the Fe1–Fe1 pairs at 5.96 Å", "energy_meV_per_magnetic_atom": 0}, {"order": "spins opposed in all of the Fe2–Mn pairs at 2.41 Å, half of the Fe1–Fe2 pairs at 2.47 Å, none of the Fe2–Fe2 pairs at 3.81 Å and all of the Fe1–Fe1 pairs at 5.96 Å", "energy_meV_per_magnetic_atom": 72}]}, "ground_state": {"method": "r²SCAN", "program": "dft", "energy_above_hull_meV_per_atom": 179}, "notes_on_the_results": {"notes": ["By their coarse meshes of k-points, the list's energies can be several meV off.", "The polarisation is averaged over about 0.1 eV, and is negative since it favours the minority spin.", "The magnetic order is undecided, since the lowest states are too close to rank with confidence. One of them has opposed spins and no net moment, and the values are for another. Spins are parallel out to 2.43 Å, and opposed in half of the Fe1–Fe2 pairs at 2.45 Å and in all of the Fe2–Fe2 pairs at 2.57 Å.", "This is the lowest state found from 65 collinear starts. The list's distances and energies, per Mn or Fe atom, are from rougher runs with fewer k-points, on the structure relaxed from parallel spins. With the two compared states relaxed and with the full k-points, this state lies 14.6 meV per Mn or Fe atom below the state that parallel spins led to. Some spins of a parallel start turned over by themselves, so there is no relaxed parallel state to compare with. One of the rougher runs did end with its spins parallel on Mn with Fe1 and Fe2 opposed (0.8 μB on Fe), at +110 on the list's scale. The list leaves out further states, from −1.3 up.", "By our own fit to the orders' energies, the couplings compete. So a non-collinear order, which this search leaves out, is likely to be lower."]}}